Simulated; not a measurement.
{"formula": "NbMnAl2", "space_group": "P4/mmm", "property": "optical response and colour of a metal", "method": {"name": "r²SCAN", "program": "dft", "known_error": "In our tests on 21 metals, its reflectance near 633 nm missed the measured one by 4 percentage points in the median, but by 19 to 28 in copper, TiN and AuAl₂, and in an earlier test by 38 in VN."}, "notes": ["The spectrum is that of independent particles, without local fields or spin–orbit coupling. The free electrons' damping isn't calculated, but taken as 0.1 eV. The transitions between bands are smeared by 0.1 eV, and their lifetimes, which would smooth peaks and dips, are left out.", "A reflectance is a flat surface's at normal incidence, and the colour is that of its mirror reflection in daylight. They and ε are means over polarisations. The film is free-standing and has that mean ε, and the sunlight is AM1.5G. The sphere is far smaller than the wavelength, and a value for a range is a mean over photon energy.", "These are the figures of the magnetic order that is given, and can change much with that order. The plasma energy and colour can be far off if the moments are false.", "The lowest plasmon is taken as the first energy at which ε₁ rises through zero with an ε₂ under 2, or under 5 if that zero is sharp. The strongest peak of energy loss can lie far higher. Over 8 eV ε₁ often grazes zero, so the plasmon can be many eV wide, and another zero could have counted. Its energy hasn't been tested against measurement.", "The remaining notes are on the crystal's structure and ground state.", "r²SCAN can give a metal moments that are too large, or that the real one lacks, and can choose the wrong order."], "structure": {"cell": {"a": 2.782, "c": 7.911}, "sites": [["Nb", "1a", 0, 0, 0], ["Mn", "1b", 0, 0, 0.5], ["Al", "2h", 0.5, 0.5, 0.2695]], "relaxed_in": "r²SCAN", "starting_structure": "a calculated one from the Alexandria database"}, "values": {"unscreened_plasma_energy_of_free_electrons_eV": 4.76, "least_unscreened_plasma_energy_over_polarisations_eV": 4.09, "polarisation_of_plasmon_and_onset": "across c", "lowest_plasmon_eV": 18.26, "interband_onset_eV": null, "reflectance_percent": {"450 nm": 53, "550 nm": 53, "633 nm": 55, "650 nm": 56}, "permittivity_at_633_nm": {"ε1": -0.65, "ε2": 21}, "interband_ε2": {"0.5 eV": 52, "0.75 eV": 43, "1 eV": 39, "1.25 eV": 30, "1.5 eV": 24, "2 eV": 20, "3 eV": 17, "5 eV": 9.2}, "plasmonic_quality_−ε1/ε2_at_633_nm": 0.03, "colour_CIELAB": {"L*": 78, "a*": 1, "b*": 0, "C*": 1}, "sunlight_absorbed_by_an_opaque_piece_percent": 40, "daylight_through_a_10_nm_film_percent": 22, "width_of_hyperbolic_range_eV": 0.0, "absorption_of_a_small_sphere_in_water_um2_per_um3": {"400 to 700 nm": 13, "700 to 1350 nm": 5.1}, "mean_interband_ε2_from_800_to_2500_nm": 37}, "ground_state": {"method": "r²SCAN", "program": "dft", "energy_above_hull_meV_per_atom": 32, "magnetic_order": "ferromagnetic"}, "notes_on_the_results": {"notes": ["The free electrons' plasma energy is 4.76 eV (5.1 across c and 4.1 along c). The plasmon is given for light polarised across c, where the crystal conducts best. That polarisation's ε₁ first rises through zero at 1.68 eV, but with an ε₂ of 21 that is too damped to count as a plasmon. The lowest zero that is sharp, or has little loss, is the plasmon at 18.26 eV.", "For light polarised across c, the ε₂ of the transitions between bands is already over 1 at 0.3 eV, the lowest energy that is looked at, so no onset is given. A clear window, in which it stays under 1 just above the plasmon, is looked for only where the plasmon lies under 5 eV.", "At 633 nm, by axis, ε is 1.4 + 20i across c and −4.7 + 23i along c. Depending on the polarisation, it reflects 53% across c and 60% along c, a contrast of 7 points.", "The absorption of a small sphere of it in water has no strong, clear peak between 0.5 and 5 eV, but rises to 51 μm² per μm³ by 5 eV. The sphere's plasmon needs ε₁ near −3.5 and a small ε₂.", "From 1.69 eV to 2.87 eV, ε₁ is negative for one polarisation and positive for another, and that is the widest of several such stretches. But to count as hyperbolic it has to be larger in size than ε₂ in both, and no such range is 0.05 eV wide. Within that stretch it comes nearest at 2.72 eV, where ε is 2.2 + 19i across c and −4.1 + 18i along c."]}, "run_times": {"this_property": ["r²SCAN single point with independent-particle optics (4 atoms, 3,468 k-points, 1,734-point k-mesh for the optics, 50 bands, k·p interpolation between the k-points, spin-polarised): 2.1 min on 4 vCPUs (Intel Xeon)."]}}